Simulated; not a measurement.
{"formula": "Nb2PS10", "space_group": "P2_12_12", "property": "electric field gradients and quadrupole couplings", "method": {"name": "r²SCAN+rVV10", "program": "dft", "known_error": "In our tests on 74 crystals, 83 quadrupole couplings of various elements lay typically 10% from the measured ones, and within 25% four times in five, though small ones can be far off."}, "notes": ["The gradients are for atoms at rest. Vzz is the tensor's principal value of largest size. A coupling is the size of eQVzz/h, for the isotope's tabulated quadrupole moment Q (Stone, IAEA, INDC(NDS)-0833, 2021). A site's number counts its element's sites in the structure's order.", "The remaining notes are on the crystal's structure and ground state.", "The gap in r²SCAN+rVV10 is typically 20 to 30% too narrow, by our tests."], "caution": "Some of these results are doubtful; see the notes after them.", "values": {"sites": {"Nb1": {"Vzz_1e21_V_per_m2": -5.34, "asymmetry": 0.71, "Vzz_axis": "at 32° to its shortest bond (to S)", "isotope": "93Nb", "quadrupole_coupling_size_MHz": 41.3, "highest_NQR_line_MHz": 6.6}, "Nb2": {"Vzz_1e21_V_per_m2": -5.11, "asymmetry": 0.92, "Vzz_axis": "at 42° to its shortest bond (to S)", "isotope": "93Nb", "quadrupole_coupling_size_MHz": 39.6, "highest_NQR_line_MHz": 6.12}, "P": {"Vzz_1e21_V_per_m2": -2.5, "asymmetry": 0.92}, "S1": {"Vzz_1e21_V_per_m2": 14.7, "asymmetry": 0.04, "isotope": "33S", "quadrupole_coupling_size_MHz": 24.6, "highest_NQR_line_MHz": 12.3}, "S2": {"Vzz_1e21_V_per_m2": 19.4, "asymmetry": 0.39, "isotope": "33S", "quadrupole_coupling_size_MHz": 32.5, "highest_NQR_line_MHz": 16.7}, "S3": {"Vzz_1e21_V_per_m2": 21.8, "asymmetry": 0.29, "isotope": "33S", "quadrupole_coupling_size_MHz": 36.6, "highest_NQR_line_MHz": 18.5}, "S4": {"Vzz_1e21_V_per_m2": -23.7, "asymmetry": 0.81, "isotope": "33S", "quadrupole_coupling_size_MHz": 39.7, "highest_NQR_line_MHz": 21.9}, "S5": {"Vzz_1e21_V_per_m2": 16.7, "asymmetry": 0.77, "isotope": "33S", "quadrupole_coupling_size_MHz": 28.0, "highest_NQR_line_MHz": 15.3}, "S6": {"Vzz_1e21_V_per_m2": 19.5, "asymmetry": 0.09, "isotope": "33S", "quadrupole_coupling_size_MHz": 32.7, "highest_NQR_line_MHz": 16.3}, "S7": {"Vzz_1e21_V_per_m2": 19.8, "asymmetry": 0.16, "isotope": "33S", "quadrupole_coupling_size_MHz": 33.3, "highest_NQR_line_MHz": 16.7}, "S8": {"Vzz_1e21_V_per_m2": 16.7, "asymmetry": 0.75, "isotope": "33S", "quadrupole_coupling_size_MHz": 28.0, "highest_NQR_line_MHz": 15.3}, "S9": {"Vzz_1e21_V_per_m2": 19.7, "asymmetry": 0.17, "isotope": "33S", "quadrupole_coupling_size_MHz": 33.1, "highest_NQR_line_MHz": 16.6}, "S10": {"Vzz_1e21_V_per_m2": 19.4, "asymmetry": 0.08, "isotope": "33S", "quadrupole_coupling_size_MHz": 32.6, "highest_NQR_line_MHz": 16.3}}}, "structure": {"cell": {"a": 12.991, "b": 13.84, "c": 7.195}, "sites": [["Nb", "4c", 0.0827, 0.2457, 0.4394], ["Nb", "4c", 0.2093, 0.748, 0.4314], ["P", "4c", 0.0571, 0.6539, 0.1226], ["S", "4c", 0.0601, 0.6187, 0.3997], ["S", "4c", 0.0663, 0.8128, 0.6464], ["S", "4c", 0.0655, 0.8765, 0.3901], ["S", "4c", 0.0716, 0.5327, 0.9455], ["S", "4c", 0.0736, 0.2718, 0.0804], ["S", "4c", 0.1508, 0.357, 0.6815], ["S", "4c", 0.1704, 0.1074, 0.596], ["S", "4c", 0.1902, 0.7238, 0.0713], ["S", "4c", 0.2001, 0.3869, 0.4196], ["S", "4c", 0.2211, 0.1325, 0.3328]], "relaxed_in": "r²SCAN+rVV10", "starting_structure": "a measured one from the Crystallography Open Database"}, "ground_state": {"method": "r²SCAN+rVV10", "program": "dft", "energy_above_hull_meV_per_atom": 0, "magnetic_order": "none"}, "notes_on_the_results": {"notes": ["By Löwdin's projections, Nb1's d orbitals hold 4.05 electrons, and dxy + dx²−y² − (dxz + dyz)/2 − dz² is −0.25, with z along the axis of Vzz; Nb2's d orbitals hold 4.05 electrons, and dxy + dx²−y² − (dxz + dyz)/2 − dz² is −0.27, with z along the axis of Vzz. These counts move charge from anions to cations, so they compare only between sites with like neighbours, and to about 0.03 electron. A positive imbalance makes Vzz more positive, but uneven p orbitals, which aren't counted, often outweigh it.", "Where the asymmetry is near 1, Vzz's sign and axis say little."]}, "run_times": {"this_property": ["r²SCAN+rVV10 single point with electric field gradients (52 atoms, 32 k-points): 50 s on 16 vCPUs (AMD EPYC).", "r²SCAN+rVV10 single point (52 atoms, 32 k-points): 93 s on 16 vCPUs (AMD EPYC).", "Together these used 38 vCPU-minutes."]}}